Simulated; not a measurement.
{"formula": "CdAsP", "space_group": "I2_12_12_1", "property": "electronic permittivity and Born charges", "method": {"name": "HSE06 perturbation theory, with the ions held, on the structure from r²SCAN", "program": "dft", "known_error": "In our tests of HSE06 on 19 crystals without moments, the electronic permittivity was typically 2% from the measured one, and at worst 35% too low."}, "notes": ["Those differ slightly, which adds to the error of any difference between the runs, and can by itself fail a check.", "The indices and the reflectance, at normal incidence, hold well below the gap and above the vibrations, and the polarisability is by Clausius and Mossotti's relation. A single permittivity is a mean over directions, and the single index and the reflectance follow from the mean electronic permittivity. The principal indices are listed lowest first, and the birefringence is their spread.", "Tensors have x along a and y in the plane of a and b, and a Born tensor is that of the atom at its site's listed position, with a row for each direction of the field.", "The structure's stability wasn't tested in HSE06."], "caution": "Some of these results are doubtful; see the notes after them.", "structure": {"cell": {"a": 4.594, "b": 7.627, "c": 8.175}, "sites": [["Cd", "4a", 0.1351, 0, 0.25], ["As", "4b", 0.25, 0.5579, 0], ["P", "4c", 0, 0.25, 0.6711]], "relaxed_in": "r²SCAN", "starting_structure": "a calculated one from the Materials Project"}, "values": {"electronic_permittivity": 10.3, "refractive_index": 3.21, "principal_refractive_indices": [3.009, 3.199, 3.414], "birefringence": 0.404, "reflectance_below_the_gap": 0.276, "electronic_polarisability_Å3_per_formula_unit": 12.9, "electronic_permittivity_tensor": [[11.7, 0, 0], [0, 9.06, 0], [0, 0, 10.2]], "born_charges_e": [{"site": "Cd", "mean": 2.32, "tensor": [[2.75, 0, 0], [0, 1.89, 1.24], [0, 1.15, 2.3]]}, {"site": "As", "mean": -0.97, "tensor": [[-1.22, 0, 0.86], [0, -0.49, 0], [0.82, 0, -1.19]]}, {"site": "P", "mean": -1.35, "tensor": [[-1.53, 0.64, 0], [0.61, -1.41, 0], [0, 0, -1.11]]}]}, "ground_state": {"method": "r²SCAN", "program": "dft", "energy_above_hull_meV_per_atom": 30, "magnetic_order": "none"}, "notes_on_the_results": {"notes": ["The field's k-mesh was a little too coarse. So HSE06's response is corrected by two thirds of the change that r²SCAN shows from that mesh to a converged one, since HSE06's electronic permittivity changed by about that share in our tests. Uncorrected, the mean electronic permittivity is 10.27.", "Where the gap without exact exchange is narrow or closed, as it is here, HSE06's electronic permittivity can be far off.", "The remaining notes are on the crystal's structure and ground state.", "At its size, the gap in r²SCAN is typically 20 to 40% too narrow, by our tests, and can be under half the real one."]}, "run_times": {"this_property": ["HSE06 single point (6 atoms, 72 k-points): 18 s on 16 vCPUs (AMD EPYC).", "HSE06 DFPT permittivity and Born charges with their ground state (6 atoms, 72 k-points): 15 min on 16 vCPUs (AMD EPYC).", "HSE06 DFPT permittivity and Born charges with their ground state (6 atoms, 300 k-points): 29 min on 32 vCPUs (AMD EPYC).", "r²SCAN DFPT permittivity and Born charges with their ground state (6 atoms, 72 k-points): 2.1 min on 4 vCPUs (AMD EPYC).", "r²SCAN DFPT permittivity and Born charges with their ground state (6 atoms, 300 k-points): 2.2 min on 16 vCPUs (AMD EPYC).", "r²SCAN DFPT permittivity and Born charges with their ground state (6 atoms, 160 k-points, 640-point k-mesh for the density and further k-points of its own for the field's response): 38 s on 16 vCPUs (AMD EPYC).", "Together these used 20 vCPU-hours."]}}